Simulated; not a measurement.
{"formula": "Ni3TeO6", "space_group": "R3", "property": "relaxed structure and ground state", "method": {"name": "r²SCAN+D4", "program": "dft", "in_general": "The crystal is relaxed with density functional theory in a plane-wave PAW code, using r²SCAN+D4, with spin. That is r²SCAN, a meta-GGA functional, with the D4 correction for dispersion forces. DFT starts from a learned potential's guess (PET-MAD or PET-OMat) where that lies near the starting structure, and from the starting structure too where the guess goes far. A few collinear magnetic orders are tried wherever a moment survives, and the relaxation keeps the starting symmetry unless such an order lowers it. All this is at 0 K, for perfectly ordered crystals, without zero-point energy, spin–orbit coupling or a Hubbard U. D4 adds an attraction between pairs of atoms, whose strength goes by their elements, their numbers of neighbours and their estimated charges, and a term for triples. For many elements the pairs' strength can change abruptly with the number of neighbours, which put steps of up to 40 meV per atom in the energies of their measured crystals as we scaled the cells. Such steps turned up with Be, Na, Mg, K, Ca, Cr, Mn, Fe, Co, Ni, Rb, Sr, Tc, Ru, Pd, In, Sn, Cs, Ba, Eu, Re, Os, Tl and Pb, though seldom with some of them. Smaller ones, of up to about 7 meV per atom, also turned up with some of the other elements, most often Mo and W."}, "notes": ["The dispersion term of r²SCAN+D4 can change abruptly with an atom's number of neighbours. As we scaled measured crystals' cells, this put steps of up to 12 meV per atom in the energies of some with Ni. We didn't check this crystal or its elements' references for such a step. One could make its cell and energy wrong."], "structure": {"cell": {"a": 5.089, "c": 13.719}, "sites": [["Ni", "3a", 0, 0, 0], ["Ni", "3a", 0, 0, 0.202], ["Ni", "3a", 0, 0, 0.4935], ["Te", "3a", 0, 0, 0.6942], ["O", "9b", 0.0305, 0.6885, 0.7641], ["O", "9b", 0.038, 0.3692, 0.2686]], "relaxed_in": "r²SCAN+D4", "starting_structure": "a measured one from the Crystallography Open Database", "before_relaxation": {"space_group": "R3", "cell": {"a": 5.109, "c": 13.767}, "sites": [["Ni", "3a", 0, 0, 0], ["Ni", "3a", 0, 0, 0.2017], ["Ni", "3a", 0, 0, 0.4939], ["Te", "3a", 0, 0, 0.6958], ["O", "9b", 0.032, 0.6917, 0.7659], ["O", "9b", 0.04, 0.3702, 0.2718]]}}, "values": {"volume_Å3_per_atom": 10.26, "density_g_per_cm3": 6.47, "formation_energy_eV_per_atom": -1.221, "band_gap_eV": 1.74, "least_direct_gap_eV": 1.81, "magnetic_order": "antiferromagnetic", "net_spin_moment_μB_per_formula_unit": 0.0, "largest_atomic_spin_moment_μB": 1.63}, "measured": ["Measured at 292 K: a = 5.109 Å and c = 13.767 Å (Becker and Berger, Acta Crystallographica E, 2006; COD 2211031). The relaxed volume is 1.1% smaller. In the measured cell, the relaxed fractional coordinates put every atom within 0.03 Å of its measured place."], "notes_on_the_results": {"notes": ["Relaxed Ni₃TeO₆: space group R3, 10 atoms in the primitive cell, 10.26 Å³ per atom, 6.47 g/cm³", "Neighbours: Ni1 has 6 O (3 at 2.01 and 3 at 2.08 Å) [NiO₆ octahedron, angles 82 to 102°]. Ni2 has 6 O (3 at 2.01 and 3 at 2.15 Å) [NiO₆ octahedron, angles 80 to 101°]. Ni3 has 6 O (3 at 2.02 and 3 at 2.12 Å) [NiO₆ octahedron, angles 76 to 103°]. Te has 6 O (3 at 1.92 and 3 at 1.97 Å) [TeO₆ octahedron, angles 83 to 97°]. O1 has 1 Te at 1.92 Å and 3 Ni (1 at 2.02, 1 at 2.08 and 1 at 2.15 Å). O2 has 1 Te at 1.97 Å and 3 Ni (2 at 2.01 and 1 at 2.12 Å). The shortest Ni–Ni distance is 2.77 Å.", "Formation energy: −1.221 eV per atom, from ferromagnetic fcc Ni (space group Fm-3m), trigonal Te (space group P3_121) and O₂ molecules.", "Magnetism: antiferromagnetic, with no net moment. Spins are parallel out to 2.99 Å, and opposed in all of the Ni1–Ni2 pairs at 3.45 Å and in none of the Ni1–Ni3 pairs at 3.67 Å. The spins form (001) layers 2.1 to 2.5 Å apart, two up and two down. The moments within atomic spheres, whose radii are about 0.4 of each atom's shortest bond and so grow with it, are Ni1 ±1.61, Ni2 ±1.63, Ni3 ±1.62, O1 ±0.12, O2 ±0.05 μB.", "This is the lowest state found from 17 collinear starts. On the structure relaxed from parallel spins, rougher runs with fewer k-points give the states these energies in meV per Ni, by the share of pairs that are opposed: this order (none of Ni1–Ni2 at 2.79 Å, none of Ni2–Ni3 at 3.00 Å, all of Ni1–Ni2 at 3.44 Å and all of Ni1–Ni3 at 3.77 Å), −16.8; all of Ni1–Ni2 at 2.79 Å, none of Ni2–Ni3 at 3.00 Å, all of Ni1–Ni2 at 3.44 Å and all of Ni1–Ni3 at 3.77 Å, −15.3; none of Ni1–Ni2 at 2.79 Å, 1/3 of Ni2–Ni3 at 3.00 Å, 1/3 of Ni1–Ni2 at 3.44 Å and 2/3 of Ni1–Ni3 at 3.77 Å, −11.9; parallel, 0. With each relaxed and with the full k-points, this state lies 17.9 meV per Ni below parallel spins. The list leaves out further states, from −10.2 up.", "Band gap (r²SCAN+D4): 1.74 eV, indirect. The least direct gap is 1.81 eV. That is in the zone of the magnetic cell, which is twice as large as the crystal's primitive cell and folds its bands."]}, "run_times": {"this_calculation": ["r²SCAN+D4 single point, 18 runs: from 6 s (10 atoms, 4×4×4 k-mesh, light settings) to 22 s (20 atoms, 32 k-points, spin-polarised, light settings) on 4 vCPUs (Intel Xeon), summing to 4.4 min.", "r²SCAN+D4 single point, 4 runs (spin-polarised): from 7 s (10 atoms, 8×8×8 k-mesh) to 15 s (20 atoms, 256 k-points) on 16 vCPUs (AMD EPYC), summing to 43 s.", "r²SCAN+D4 relaxation, 3 runs (spin-polarised): from 5 s (10 atoms, 98 k-points, 6 steps) to 7 s (20 atoms, 49 k-points, 4 steps) on 16 vCPUs (AMD EPYC), summing to 19 s.", "r²SCAN+D4 single point with band energies, 3 runs (20 atoms, 256 k-points, spin-polarised): from 12 s (bands at 18 k-points) to 46 s (bands at 46 k-points) on 16 vCPUs (AMD EPYC), summing to 70 s.", "Together these used 53 vCPU-minutes."]}}